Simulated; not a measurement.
{"formula": "RbSr4(BO3)3", "space_group": "Ama2", "property": "lattice thermal conductivity", "of": {"temperature_K": 600}, "method": {"name": "the phonons' Boltzmann equation with three-phonon, four-phonon and isotope scattering, and wave-like tunnelling between branches, on forces from r²SCAN", "program": "The DFT code, phono3py 4.13 and FourPhonon 1.3, with our own scripts for the force constants", "known_error": "In our test of r²SCAN near 300 K on 7 crystals with such strongly damped phonons, it was typically a factor of 1.4 from the measured value, and mostly too low."}, "notes": ["The crystal is taken as perfectly ordered, and any mixing of its elements on one kind of site, as in a solid solution, would usually lower the conductivity, and greatly if their masses differ widely.", "The conductivity is a mean over directions, for the perfect lattice as it is at 0 K, whether or not that survives to this temperature.", "The force constants were fitted to the forces in 70 randomly displaced supercells, with Born charges found by perturbation theory with r²SCAN.", "The strongest bonds set the cubic forces' share, which says little of a loosely held atom.", "The carriers' medians are weighted by the heat that each mode carries, and that of the free path needn't be the product of the other two. These medians follow whichever modes still carry the heat, so more scattering can raise them.", "Branches are counted from the lowest at each wavevector.", "The phonons' mesh has 126 wavevectors, and a listed mode's share of the heat is that of all its equivalent wavevectors together. The modes nearest Γ also stand for the longer waves that the mesh misses, so their shares, and those of the lowest frequencies, depend on the mesh. The four-phonon rates are sampled at random, so the lifetime and share of a mode that is scattered mostly that way can be far off.", "Tunnelling between branches is in the conductivity, and is left out of the shares of the heat and of the medians.", "An element's sites are numbered in the order in which the structure lists them.", "Wavevectors q are in the reciprocal axes of the conventional cell.", "The remaining notes are on the crystal's structure and ground state.", "The gap in r²SCAN is typically 20 to 30% too narrow, by our tests."], "caution": "Some of these results are doubtful; see the notes after them.", "values": {"conductivity_W_per_m_K": 0.92, "conductivity_by_axis_W_per_m_K": {"a": 0.87, "b": 0.84, "c": 1.1}, "isotopically_pure_conductivity_W_per_m_K": 0.93, "conductivity_in_100_nm_grains_W_per_m_K": 0.87, "conductivity_by_axis_within_one_100_nm_grain_W_per_m_K": {"a": 0.83, "b": 0.78, "c": 0.98}, "frequency_below_which_heat_is_carried_in_100_nm_grains_cm-1": {"50%": 47, "90%": 213}, "percent_of_heat_by_the_lowest_three_branches_in_100_nm_grains": 66, "lattice_thermal_diffusivity_mm2_per_s": 0.34, "isochoric_heat_capacity_MJ_per_m3_K": 2.68, "heat_carriers": {"median_free_path_nm": 8.8, "median_speed_km_per_s": 2.7, "median_lifetime_ps": 2.9, "percent_of_heat_capacity_that_carries_half_the_heat": 0.3}, "frequency_below_which_heat_is_carried_cm-1": {"50%": 43, "90%": 179}, "percent_of_heat_by_frequency_cm-1": {"0 to 50": 63, "50 to 100": 19, "100 to 150": 6, "150 to 200": 3, "200 to 250": 2, "250 to 300": 2, "300 to 350": 2, "over 350": 4}, "percent_of_heat_by_branch": {"1": 28, "2": 28, "3": 14, "4": 2, "5": 6, "6": 1, "7 to 102": 22}, "modes_that_carry_the_most_heat": [{"branch": 3, "at": "q = (0, 0, 1/7)", "equivalent_wavevectors": 2, "frequency_cm-1": 41, "speed_km_per_s": 5.6, "lifetime_ps": 5.0, "percent_of_heat": 6.3}, {"branch": 1, "at": "q = (0, 0, 1/7)", "equivalent_wavevectors": 2, "frequency_cm-1": 21, "speed_km_per_s": 3.0, "lifetime_ps": 15, "percent_of_heat": 5.8}, {"branch": 3, "at": "q = (0, 1/3, 0)", "equivalent_wavevectors": 2, "frequency_cm-1": 47, "speed_km_per_s": 4.8, "lifetime_ps": 3.9, "percent_of_heat": 5.6}, {"branch": 2, "at": "q = (0, 0, 1/7)", "equivalent_wavevectors": 2, "frequency_cm-1": 22, "speed_km_per_s": 3.1, "lifetime_ps": 13, "percent_of_heat": 5.2}, {"branch": 2, "at": "q = (1/3, 0, 0)", "equivalent_wavevectors": 2, "frequency_cm-1": 31, "speed_km_per_s": 2.9, "lifetime_ps": 7.0, "percent_of_heat": 4.3}, {"branch": 2, "at": "q = (0, 1/3, 0)", "equivalent_wavevectors": 2, "frequency_cm-1": 29, "speed_km_per_s": 3.0, "lifetime_ps": 7.3, "percent_of_heat": 4.1}, {"branch": 1, "at": "q = (0, 1/3, 0)", "equivalent_wavevectors": 2, "frequency_cm-1": 26, "speed_km_per_s": 2.8, "lifetime_ps": 7.8, "percent_of_heat": 3.7}, {"branch": 1, "at": "q = (1/3, 0, 1/7)", "equivalent_wavevectors": 4, "frequency_cm-1": 36, "speed_km_per_s": 2.8, "lifetime_ps": 4.2, "percent_of_heat": 3.6}], "heat_capacity_weighted_anharmonic_linewidth_percent_of_frequency": 7.3, "that_linewidth_without_four_phonon_scattering_percent": 4.1, "cubic_forces_at_classical_thermal_displacements_percent_of_harmonic": 21, "four_phonon_percent_of_heat_carrying_phonons_scattering": 21, "tunnelling_percent_of_conductivity": 52}, "structure": {"cell": {"a": 11.034, "b": 12.09, "c": 6.912}, "sites": [["Rb", "4b", 0.25, 0.0832, -0.0013], ["Sr", "4a", 0, 0, 0.4664], ["Sr", "4b", 0.25, 0.353, 0.2449], ["Sr", "8c", 0.0297, 0.2855, 0.6132], ["B", "4a", 0, 0, 0.8976], ["B", "4b", 0.25, 0.1248, 0.4373], ["B", "4b", 0.25, 0.3297, 0.8254], ["O", "4a", 0, 0, 0.0962], ["O", "4b", 0.25, 0.0421, 0.5715], ["O", "4b", 0.25, 0.3505, 0.6303], ["O", "8c", 0.0254, 0.4031, 0.2977], ["O", "8c", 0.1416, 0.1677, 0.3619], ["O", "8c", 0.1416, 0.3143, 0.9259]], "relaxed_in": "r²SCAN", "starting_structure": "a calculated one from the Materials Cloud three-dimensional crystals database, as copied in the data set Massive Atomic Diversity"}, "ground_state": {"method": "r²SCAN", "program": "dft", "energy_above_hull_meV_per_atom": 0, "magnetic_order": "none"}, "notes_on_the_results": {"notes": ["The conductivity would be 16% higher without four-phonon scattering, and unchanged in the relaxation-time approximation.", "Our own correction for the longest sound waves, which phono3py's mesh samples poorly, gives 11% of the conductivity.", "The grains' walls are taken to scatter every phonon. The conductivity in grains includes 0.48 W/(m K) of tunnelling, which was calculated again with the walls' scattering added to the modes' widths. The values by axis within one grain include tunnelling.", "Tunnelling isn't calculated again for the mean values without four-phonon scattering and with one isotope of each element, but is held at 0.48 W/(m K).", "By the fitted force constants, the lowest optical mode at Γ is 63 cm⁻¹, moving the atoms mostly along c, with 84% of its kinetic energy on Rb; and the lowest mode of the waves that double the cell, at q = (1/2, 0, 0), is 41 cm⁻¹, with 53% of its kinetic energy on Sr (27% on Sr3 and 15% on Sr1), 24% on Rb and 20% on O. A mode can be low because its atoms are heavy, so these shares needn't show which atom is held most loosely.", "At 600 K its phonons are strongly damped. Heat then also shifts their frequencies, which is left out, and can change the value by a third or more.", "A separate calculation of its harmonic spectrum, by frozen waves, found no imaginary mode at its own wavevectors."]}, "run_times": {"this_property": ["Drawing of randomly displaced supercells: 4 s on 4 vCPUs (AMD EPYC).", "r²SCAN single point, 70 runs: from 6 s (102 atoms, 2 k-points) to 53 s (170 atoms, 6 k-points) on 16 vCPUs, summing to 22 min.", "r²SCAN single point, 4 runs (102 atoms, 1 k-point): 15 to 16 s each on 4 vCPUs (AMD EPYC), summing to 63 s.", "r²SCAN DFPT permittivity and Born charges with their ground state (34 atoms, 24 k-points, further k-points of its own for the field's response): 22 s on 16 vCPUs (AMD EPYC).", "phono3py and FourPhonon, phonon Boltzmann transport with three-phonon scattering and randomly sampled four-phonon processes, after a fit of force constants to given forces (34 atoms, 126 three-phonon q-points): 12 min on 16 vCPUs (AMD EPYC).", "Together these used 9.1 vCPU-hours."]}}